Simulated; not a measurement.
{"title": "A matched pair for the selective deposition of Ni: Ni(dmap)₂, with aniline as the inhibitor, on TiN(100) and on Si₃N₄", "precursor": "Ni(dmap)₂ [bis(1-dimethylamino-2-propoxo)nickel]", "inhibitor": "aniline", "co-reactant": "H₂ [hydrogen]", "series": ["Selective deposition: each precursor, after aniline, on two surfaces. The first is bare TiN(100), and the second is amorphous Si₃N₄ with 4.3 NH₂ and 4.3 NH per nm²"], "method": "Plane-wave PAW DFT, on periodic slabs. Learned potentials quenched any glass and proposed the poses and paths, and r²SCAN+rVV10 refined the lowest, so it gives the structures, bond lengths and charges. The other functionals' energies are single points on those structures, with hybrids only where the slab has a gap. A lower pose or path may exist, and only a few sorts of first reaction were searched. On a layer those were up to three sorts at what is left of the surface, and one attack on the inhibitor.", "known_errors": "Such calculations failed our test of whether they predict a measured selectivity. A kinetic rule, which we fixed beforehand, turned their energies into a call of growth on one surface, on the other, or with no selectivity. It was right for 22 of 50 published cases (44%), where always saying “no selectivity” is right for 25. Of the 25 selective cases it got 6 and had 3 backwards, and it called 9 of the other 25 selective. Where all the functionals agreed it was right for 19 of 38. On 24 further cases it got 11, as does that same guess. This tests the slabs, the energies and that rule together, and says nothing of any one energy's accuracy. The simpler comparisons of rates that are given here weren't tested themselves, and neither they nor the methods' agreement should be read as a forecast of whether or where a film grows. Each surface is one small, ideal patch, which is taken to stay as it is. A rate is that of the most reactive site that was found, however scarce, so a face with few such sites can seem as reactive as one with many. Steps, grain boundaries, dirt, later reactions, the precursor's decomposition in the gas and the growth of nuclei are left out, so a ratio of first steps' rates isn't a film's selectivity. This method's transition states missed our check against measurements: r²SCAN+rVV10 put 18 of 19, mostly of small molecules on silicon and metals, lower against the gas than experiments do, and was off by 0.38 eV on average (76% of their mean size, or 3.7 decades in a rate at 250 °C), and rev-vdW-DF2 by 0.30 eV (59%). A second check judged r²SCAN+rVV10's mean errors by pass marks that we fixed beforehand. Its measurements are mostly of small molecules, and its desorptions mostly of weakly bound ones, near 200 K. The 55 free-energy barriers to desorption from metals were 22% off, mostly too high, which passes, but is no better than guessing one value for all (rev-vdW-DF2 was 30% off, mostly too low, and misses). Without Au and Ag r²SCAN+rVV10's error is 32%, which would miss. The 31 on bare oxides and graphite were 18% off, which passes (rev-vdW-DF2 was 29% off, and misses). The 20 prefactors of desorption were 1.5 decades off, mostly too high, which only just passes, but is no better than guessing one value for all. The 16 free-energy barriers to a first reaction on metals were 26% off, mostly too low, which misses (rev-vdW-DF2 was 26% off, mostly too low, and misses). The 14 free-energy barriers to a layer's decomposition on metals were 51% off, mostly too high, which misses, and is no better than guessing one value for all (rev-vdW-DF2 was 50% off, and misses). The worst was four times too high, in a perfect layer that left its fragments no free site, and 3 more layers gave no value. The 10 chances that a precursor reacts at a collision were 4.2 decades off, too high in 8, which misses, and is no better than guessing one value for all (rev-vdW-DF2 was 4.0 decades off, too high in 8, and misses). About half of those references are our estimates from the dose that saturates a face, whereas the calculation is for its best site. The 12 chances that H₂ or CH₄ reacts at a collision with a metal were 1.6 decades off, too high in 12, which passes (rev-vdW-DF2 was 1.0 decades off, too high in 10, and passes). The 43 full layers' densities were 27% off, which misses. On metals the outcome was right for 42 of 43 molecules that react on heating, and 18 of 27 that leave whole, which misses. Another 5 of its slowest cases hadn't ended. No rate was checked for a precursor of Mo, Ru or Hf, on a native oxide, or for any precursor on a layer. The Si₃N₄ slab isn't in its lowest form. The values here count from the slab as it was prepared, unless they say otherwise.", "definitions": "Energies are electronic ones, in eV, with no zero-point term. A binding energy, a top and a reaction energy count from the surface and the molecule apart, and are negative where they lie lower. A reaction's top is its highest saddle, or what stands in for one, and its products may lie higher still. Its barrier is that top above the whole molecule's bound state, as it's given. No barrier was searched between that state and the gas or a path's start, so the desorption barrier is taken as the binding's size. A reaction's values are those of the site where its path was followed, and its product may lie lower at another. A table of the fastest reaction's rates takes each method's own fastest at each temperature. But on a layer each reaction's way in from the gas was followed too, and gives the top where it's the harder step. A layer's loss counts from the intact layer, with any co-reactant apart. It's that of one of the better-held molecules, so a weaker one may go sooner, and the last ones later. A method that has no value for it is given r²SCAN+rVV10's in the fates. Those and the uptakes are a freshly dosed layer's, before any co-reactant. A star marks what is bound to the surface, and ·H a molecule or ligand that has taken up a hydrogen.", "rates": {"about": "Rates are by transition-state theory, from each named method's energies on r²SCAN+rVV10's structures, with a value for each temperature. The spread is the range of the methods' logarithms. rev-vdW-DF2 and optB88-vdW are close kin, so their agreement shows little. Gases are ideal, with their translation, rigid rotation, symmetry number and spin. Calculated vibrations are r²SCAN+rVV10's harmonic ones, of the whole molecule and of the surface's light atoms that it engages. A small imaginary one counts as real, and any under 50 cm⁻¹ is raised to that. Estimated vibrations come from a rule of ours, which turns a gas's rigid motions into soft vibrations and is fitted to calculated ones, so their prefactors are only typical ones. On 919 calculated states, most of them outside that fit, it misses the free energy's thermal part by 12% on average (about 13-fold in a rate at 280 °C), and by far more with bulky ligands, so it's shifted to match a like calculated state where there is one. For a bulky precursor that is bonded or reacting on an insulator's layer, that shift instead comes from fits of ours to how tightly its structure is held, made on about 4,000 calculated states. With each face left out in turn, they miss those states' thermal part by 5% on average (about threefold in a rate at 250 °C). They're less sure in the most crowded states, and at a top that is no saddle. On a conductor's layer the same fits are used, and are less sure, since they were made on insulators. They're corrected there by half of their mean miss on the clean face, for that precursor or else for others. Every site is taken to cover 0.2 nm², to match the calculated one, to ignore its neighbours and to trap each molecule that strikes it while it's empty. Desorption follows from that by detailed balance. “At once” marks a constant over kT/h, about 10¹³ s⁻¹, where this theory fails and no spread is given. A reaction's rate is how fast an unreacted site is converted for good, if that were its only reaction. A product can fall back until its by-product leaves, or until a further step uses it up, which is assumed to take a second. Only the time that a site spends unreacted is counted, so a rate can exceed that step's. A reaction with no barrier, whose product lies below the bound molecule, is taken straight from the gas, with no wait as that molecule, so its rate is an upper limit. A layer's group that leaves as a molecule counts as lost only once it's in the gas. An H atom that splits off an arriving molecule on a metal is assumed not to return. The rate includes the wait for a molecule, so it can't exceed the collisions, and methods that all reach that limit may still differ on the barrier. Tunnelling, other conformers and a weakly bound molecule's free gliding are left out, so the spread isn't the whole error. These are single steps on an ideal face, and not rates of growth.", "celsius": [150, 250, 350], "pressures_Pa": {"precursor": 10, "inhibitor": 100, "co-reactant": 100}}, "surfaces": {"TiN(100)": {"is": "bare TiN(100)", "work_function_eV": {"r²SCAN+rVV10": 2.78}}, "Si₃N₄": {"is": "amorphous Si₃N₄ with 4.3 NH₂ and 4.3 NH per nm²", "note": "This is one patch of 1.2 nm² of one glass, whose sites differ from each other and from other patches'. Its top has tetrahedra that share an edge, which may be unusually reactive.", "slab's_band_edges_from_the_vacuum_eV": {"r²SCAN+rVV10": {"highest_filled": -4.53, "lowest_empty": -0.76}, "HSE06-D3(BJ)": {"highest_filled": -5.15, "lowest_empty": -0.75}}}}, "precursor_on_the_clean_surfaces": {"TiN(100)": {"cell": "1.78 nm², 160 atoms before the gas, 3×3 k-points and 540 eV", "doubts": ["Some of these results are doubtful; see the notes after them."], "whole_molecule": {"held_by": "2 bonds between its O and the face's Ti and 1 bond between its Ni and the face's N", "shortest_distances_Å": {"its O to the face's Ti": 1.93, "its Ni to the face's N": 1.85}, "its_most_stretched_bond": "Ni–N, by 83%", "bader_charge_of_the_bound_molecule_e": -0.88, "binding_energy_eV": {"r²SCAN+rVV10": -2.85, "rev-vdW-DF2": -2.57, "optB88-vdW": -2.93, "spread": "0.36 eV (13%)"}, "vibrations": "calculated", "desorption": {"log10_prefactor_per_second_at_250_C": 17.2, "log10_rate_constant_per_second": {"r²SCAN+rVV10": [-16.3, -9.9, -5.6], "rev-vdW-DF2": [-13.0, -7.2, -3.3], "optB88-vdW": [-17.2, -10.6, -6.2], "spread": [4.2, 3.4, 2.9]}}}, "fastest_reaction_by_r²SCAN+rVV10_at_250_C": {"equation": "Ni(dmap)₂ → NiC₅H₁₂NO* + C₅H₁₂NO*", "doubts": ["Some of these results are doubtful; see the notes after them."], "sort": "a reaction in which its Ni–N bond parts", "bader_charge_of_the_gas's_atoms_at_its_end_e": -0.93, "vibrations": "calculated", "notes_on_the_results": {"doubts": ["No barrier was found on the path to its product, so its rate is an upper limit.", "Its path starts from a shallow minimum 1.70 eV above the bound molecule in r²SCAN+rVV10, so a molecule that has settled needs at least that much.", "Its reaction energy is that of a lower form of the product, to which no way was calculated."]}}, "other_reactions": [{"equation": "Ni(dmap)₂ → Ni(dmap)* + dmap*", "doubts": ["Some of these results are doubtful; see the notes after them."], "notes_on_the_results": {"doubts": ["At 250 °C its product mostly falls back.", "Another proposed path, which might be lower, came to nothing in DFT.", "One of its bonds parts where no saddle was located, so its saddle is that of another stage."]}}, {"equation": "Ni(dmap)₂ → C₁₀H₂₃N₂NiO₂* + H*, by C–H scission, with the H going to the face's N", "doubts": ["Some of these results are doubtful; see the notes after them."], "notes_on_the_results": {"doubts": ["At 250 °C its product mostly falls back.", "Another proposed path, which might be lower, came to nothing in DFT."]}}], "notes_on_the_results": {"doubts": ["The bound molecule has a bond far longer than in the gas (Ni–N, by 83%), so it's only loosely called whole. Its binding, and the barriers that count from it, are those of a molecule that has already opened or partly come apart."]}}, "Si₃N₄": {"cell": "2.33 nm², 210 atoms before the gas, 1×1 k-points and 540 eV", "doubts": ["Some of these results are doubtful; see the notes after them."], "whole_molecule": {"held_by": "2 hydrogen bonds between its O and the face's H", "shortest_distances_Å": {"its O to the face's H": 2.08}, "bader_charge_of_the_bound_molecule_e": 0.02, "binding_energy_eV": {"r²SCAN+rVV10": -1.2, "rev-vdW-DF2": -1.05, "optB88-vdW": -1.39, "HSE06-D3(BJ)": -1.3, "ωB97M-V": -1.31, "spread": "0.34 eV (28%)"}, "vibrations": "calculated", "desorption": {"log10_prefactor_per_second_at_250_C": 18.7, "log10_rate_constant_per_second": {"r²SCAN+rVV10": [5.8, 8.3, 9.9], "rev-vdW-DF2": [7.5, 9.7, 11.1], "optB88-vdW": [6.4, 8.4], "HSE06-D3(BJ)": [7.3, 9.1], "ωB97M-V": [7.1, 9.0]}}}, "fastest_reaction_by_r²SCAN+rVV10_at_250_C": {"equation": "N–H* + Ni(dmap)₂ → N–Ni(dmap)* + Hdmap", "doubts": ["Its rate, and any one energy for its whole equation, let the by-product leave as the product takes its settled form, which has more bonds to the face. No barrier to that was searched for, so the rate is an upper limit."], "sort": "exchange of its dmap with the face's N–H", "lengths_at_its_top_Å": {"N–H, parting": 1.93, "H–O, forming": 0.99, "Ni–N, forming": 1.87}, "reaction_energy_with_the_by_product_in_the_gas_eV": {"r²SCAN+rVV10": 0.62, "rev-vdW-DF2": 0.63, "optB88-vdW": 0.54, "HSE06-D3(BJ)": 0.41, "ωB97M-V": 0.57, "spread": "0.22 eV (35%)"}, "vibrations": "calculated", "log10_prefactor_per_second_at_250_C": 13.7}, "other_reactions": [{"equation": "Ni(dmap)₂ → NiC₁₀H₂₄N₂O₂*, with new covalent bonds, with further changes of bonds", "no_result": "DFT followed it, but its top, its product or its rate was unsound, so its values are left out. As calculated it wasn't clearly faster than those that are given, though it might be."}], "notes_on_the_results": {"doubts": ["The search for poses also met a reacted state at about -1.5 eV in r²SCAN+rVV10, below the bound molecule and every product on the surface that is given. No path to it is given, so the molecule may be held more firmly than these values and rates suggest."]}}}, "inhibitor_on_the_clean_surfaces": {"TiN(100)": {"cell": "1.16 nm², 104 atoms before the gas, 3×3 k-points and 510 eV", "whole_molecule": {"held_by": "1 bond between its N and the face's Ti", "shortest_distances_Å": {"its N to the face's Ti": 2.37}, "bader_charge_of_the_bound_molecule_e": -0.05, "binding_energy_eV": {"r²SCAN+rVV10": -1.35, "rev-vdW-DF2": -1.16, "optB88-vdW": -1.31, "spread": "0.19 eV (14%)"}, "vibrations": "calculated", "desorption": {"log10_prefactor_per_second_at_250_C": 17.6, "log10_rate_constant_per_second": {"r²SCAN+rVV10": [2.8, 5.7, 7.6], "rev-vdW-DF2": [5.0, 7.5, 9.1], "optB88-vdW": [3.2, 6.0, 7.9], "spread": [2.2, 1.8, 1.5]}}}, "fastest_reaction_by_r²SCAN+rVV10_at_250_C": {"equation": "aniline → NHPh* + H*, by N–H scission, with the H going to the face's N", "doubts": ["Some of these results are doubtful; see the notes after them."], "sort": "scission of its N–H bond at the face's N", "lengths_at_its_top_Å": {"N–H, parting": 1.37, "H–N, forming": 1.25}, "bader_charge_of_the_gas's_atoms_at_its_end_e": -0.31, "vibrations": "calculated and estimated", "log10_prefactor_per_second_at_250_C": 12.7, "notes_on_the_results": {"doubts": ["By r²SCAN+rVV10 at 250 °C its H could return within a second, so its rate holds only if that H is carried off."]}}, "other_reactions": [{"equation": "aniline → C₆H₆N* + H*, by C–H scission, on the face's metal atoms", "doubts": ["Some of these results are doubtful; see the notes after them."], "notes_on_the_results": {"doubts": ["Its reaction energy is that of a lower form of the product, to which no way was calculated."]}}, {"equation": "aniline → C₆H₆N* + H*, by C–H scission, with the H going to the face's N", "notes_on_the_results": {"doubts": ["At 250 °C its product mostly falls back."]}}]}, "Si₃N₄": {"cell": "1.16 nm², 105 atoms before the gas, 1×1 k-points and 510 eV", "whole_molecule": {"held_by": "1 hydrogen bond between its H and the face's N", "shortest_distances_Å": {"its H to the face's N": 2.11}, "bader_charge_of_the_bound_molecule_e": -0.02, "binding_energy_eV": {"r²SCAN+rVV10": -0.89, "rev-vdW-DF2": -0.82, "optB88-vdW": -0.97, "HSE06-D3(BJ)": -0.98, "ωB97M-V": -0.91, "spread": "0.16 eV (18%)"}, "vibrations": "calculated", "desorption": {"log10_prefactor_per_second_at_250_C": 17.1, "log10_rate_constant_per_second": {"r²SCAN+rVV10": [7.8, 9.6, 10.8], "rev-vdW-DF2": [8.7, 10.3, 11.4], "optB88-vdW": [6.8, 8.8, 10.1], "HSE06-D3(BJ)": [6.8, 8.8, 10.1], "ωB97M-V": [7.6, 9.4, 10.7], "spread": [1.9, 1.5, 1.3]}}}, "fastest_reaction_by_r²SCAN+rVV10_at_250_C": {"equation": "aniline → NHPh* + H*, by N–H scission, opening one of the face's Si–N bonds", "sort": "scission of its N–H bond", "lengths_at_its_top_Å": {"N–H, parting": 1.36, "N–Si, parting": 1.89, "H–N, forming": 1.26, "N–Si, forming": 2.05}, "bader_charge_of_the_gas's_atoms_at_its_end_e": -0.46, "vibrations": "calculated", "log10_prefactor_per_second_at_250_C": 11.9}, "other_reactions": [{"equation": "NH₂* + aniline → NHPh* + NH₃", "r²SCAN+rVV10": {"reaction_energy_with_the_by_product_in_the_gas_eV": -0.27}}]}}, "inhibitor_layers": {"TiN(100)": {"form": "a layer of C₆H₆N from aniline, held by N–Ti bonds (aniline → C₆H₆N* + ½ H₂)", "doubts": ["Some of these results are doubtful; see the notes after them."], "molecules_in_the_cell": 8, "height_Å": 6.5, "bonds_to_the_face": {"N–Ti": {"for_each_molecule": 1.0, "mean_Å": 1.97}}, "share_of_the_face_hidden_from_above": 0.92, "widest_opening_from_above_Å": 0.9, "widest_opening_with_one_missing_Å": 2.0, "energy_of_adding_the_first_eV": {"r²SCAN+rVV10": -1.27, "rev-vdW-DF2": -0.99, "optB88-vdW": -1.19, "spread": "0.28 eV (22%)"}, "loss_by_H₂": {"equation": "C₆H₆N* + H₂ → aniline + H*", "note": "In r²SCAN+rVV10 its top is crossed far faster than this, and the rate is set by the escape of what leaves.", "reaction_energy_with_the_by_product_adsorbed_eV": {"r²SCAN+rVV10": -0.02, "rev-vdW-DF2": 0.06, "optB88-vdW": 0.09, "spread": "0.11 eV"}, "reaction_energy_with_the_by_product_in_the_gas_eV": {"r²SCAN+rVV10": 1.66, "rev-vdW-DF2": 1.6, "optB88-vdW": 1.86, "spread": "0.26 eV (16%)"}, "vibrations": "calculated", "log10_rate_per_molecule_per_second": {"r²SCAN+rVV10": [-11.3, -7.4, -4.8], "rev-vdW-DF2": [-10.7, -6.9], "optB88-vdW": [-13.8, -9.4, -6.5]}}, "notes_on_the_results": {"doubts": ["The program warned of the cell with 4 molecules (density in vacuum).", "The program warned of the cell with 5 molecules (density in vacuum).", "The program warned of the cell with 6 molecules (density in vacuum).", "The program warned of the cell with 7 molecules (density in vacuum).", "The program warned of the cell with 8 molecules (density in vacuum).", "The program warned of the cell with 9 molecules (density in vacuum).", "The program warned of the layer with a hole (density in vacuum)."]}}, "Si₃N₄": {"no_layer": "No layer was built, since by r²SCAN+rVV10 the whole molecule leaves within a second even at 100 °C, and no reaction that was found would leave a lasting product within an hour at 1 kPa and up to 400 °C."}}, "precursor_on_a_full_layer": {"TiN(100)": {"cell": "1.78 nm², with 264 atoms in the slab and its layer, 2×2 k-points and a cutoff of 540 eV", "not_searched": ["The clean face's reaction Ni(dmap)₂ → C₁₀H₂₃N₂NiO₂* + H*, by C–H scission, with the H going to the face's N wasn't searched here."], "whole_molecule": {"held_by": "no bond or hydrogen bond, going by distances", "shortest_distances_Å": {"its Ni to an inhibitor's H": 2.58}, "height_of_its_Ni_above_the_undisturbed_layer's_highest_heavy_atom_Å": 3.4, "bader_charge_of_the_bound_molecule_e": 0.13, "binding_energy_eV": {"r²SCAN+rVV10": -0.77, "rev-vdW-DF2": -0.69, "optB88-vdW": -1.0, "spread": "0.31 eV (40%)"}, "vibrations": "estimated", "desorption": {"log10_prefactor_per_second_at_250_C": 19.0, "log10_rate_constant_per_second": {"r²SCAN+rVV10": [11.2, 12.7, "at once"], "rev-vdW-DF2": [12.2, "at once", "at once"], "optB88-vdW": [8.4, 10.5, 11.8], "spread": [3.8, null, null]}}}}}, "precursor_on_a_layer_with_one_molecule_missing": {"TiN(100)": {"cell": "1.78 nm², with 251 atoms in the slab and its layer, 2×2 k-points and a cutoff of 540 eV", "not_searched": ["The clean face's reaction Ni(dmap)₂ → C₁₀H₂₃N₂NiO₂* + H*, by C–H scission, with the H going to the face's N wasn't searched here.", "The products of scission of its Ni–dmap bond didn't keep their bonds as DFT relaxed them."], "whole_molecule": {"held_by": "no bond or hydrogen bond, going by distances", "shortest_distances_Å": {"its Ni to an inhibitor's H": 2.76}, "height_of_its_Ni_above_the_undisturbed_layer's_highest_heavy_atom_Å": 2.6, "bader_charge_of_the_bound_molecule_e": 0.09, "binding_energy_eV": {"r²SCAN+rVV10": -0.9, "rev-vdW-DF2": -0.78, "optB88-vdW": -1.1, "spread": "0.32 eV (36%)"}, "vibrations": "estimated", "desorption": {"log10_prefactor_per_second_at_250_C": 19.0, "log10_rate_constant_per_second": {"r²SCAN+rVV10": [9.7, 11.5, 12.7], "rev-vdW-DF2": [11.1, 12.6, "at once"], "optB88-vdW": [7.3, 9.5, 11.0], "spread": [3.8, null]}}}}}, "comparison": {"about": "These are calculated steps on ideal slabs, and no forecast of whether or where a film grows, even where the methods agree. A rule that we built on such steps called 22 of 50 published cases of selective deposition rightly (44%), where always saying “no selectivity” gets 25. What follows comes from the same states as the rates above. The precursor's uptake is how often an empty site gains it for at least a second. Where the bound molecule stays that long, every collision is assumed to count, less any that a calculated saddle before that state turns back. Otherwise it's the collisions times the chance of its likeliest reaction that leaves its central atom there. It has a range where a product can fall back or carry that atom off, or where the whole molecule, if it ignored its neighbours, would fill most sites but leaves within a second, as the further step that uses that state up takes a second or no time. Where r²SCAN+rVV10 has a by-product leave within that second, its calculated exit is the further step, and gives no range. By our own criterion the inhibitor stays where a lone molecule takes the layer's form within 100 s at 100 Pa, and then can't return to the gas within a second. A form that loses an H to a metal, or an acidic one to a bare metallic nitride's N or a metal's adsorbed O (whose hop to the metal is assumed), stays instead unless it's over 0.2 eV uphill in free energy, with that H adsorbed or gone as H₂ at 0.1 Pa, and always where we lack the H's energy. The layer is then taken to be complete, unless heat removes one of its molecules, or takes one over the top of a scission on a metal (other than a β hydrogen's), within a second, which may only thin it, and the precursor then has no rate. Nor has it where a form that wouldn't last crosses such a top, or loses one of two fragments other than H, sooner than it returns to the gas. Otherwise, where no form stays the surface is taken to be clean, though a few molecules may still break there, and where only another form does, whose layer wasn't calculated, the precursor has no rate. A layer is full by our own cut-off on what a further molecule gains, and a missing molecule's site is as it was before the inhibitor came. Further bonds, cross-links and reactions of a molecule's leftover ligands are left out, and only a few sorts of loss were searched. A form that has given off a by-product is assumed not to return, though on a hydroxylated oxide it might, by taking a neighbouring OH's proton.", "the_inhibitor's_fate": {"TiN(100)": {"note": "These leave out its decomposition, which has no calculated rate.", "r²SCAN+rVV10": ["stays unless it decomposes", "stays unless it decomposes", "stays unless it decomposes"], "rev-vdW-DF2": ["stays unless it decomposes", "stays unless it decomposes", "stays unless it decomposes"], "optB88-vdW": ["stays unless it decomposes", "stays unless it decomposes", "stays unless it decomposes"]}, "Si₃N₄": {"r²SCAN+rVV10": ["reacts too slowly to stay", "reacts too slowly to stay", "reacts too slowly to stay"], "rev-vdW-DF2": ["reacts too slowly to stay", "reacts too slowly to stay", "reacts too slowly to stay"], "optB88-vdW": ["reacts too slowly to stay", "reacts too slowly to stay", "reacts too slowly to stay"], "HSE06-D3(BJ)": ["reacts too slowly to stay", "reacts too slowly to stay", "reacts too slowly to stay"], "ωB97M-V": ["reacts too slowly to stay", "reacts too slowly to stay", "reacts too slowly to stay"]}}, "log10_of_the_precursor's_uptake_on_TiN(100)_over_that_on_Si₃N₄": {"without the inhibitor": {"r²SCAN+rVV10": [6.3, 5.8, 5.6], "rev-vdW-DF2": [7.8, 7.3, 6.9], "optB88-vdW": ["0.0 to 5.3", 4.3, 4.2], "spread": [7.8, 3.0, 2.7]}}, "at_250_C": {"the inhibitor": "By r²SCAN+rVV10, on TiN(100) the inhibitor stays unless it decomposes, and on Si₃N₄ it reacts too slowly to stay. On TiN(100) the layer's form lasts only if the H that it loses is carried off. On TiN(100) no rate is given for the layer's loss by heat.", "without the inhibitor": "By r²SCAN+rVV10, on TiN(100) the precursor binds by 2.9 eV and stays, and is assumed to be taken up at every collision, which is an upper limit, as any barrier on its way in is left out. On TiN(100) its bound state already has a bond far longer than in the gas, and so is partly reacted. On Si₃N₄ the precursor is taken up by reacting (N–H* + Ni(dmap)₂ → N–Ni(dmap)* + Hdmap), at about 10^-2 s⁻¹. On Si₃N₄ part of that reaction's way has no calculated top, so the rate may be too high. On Si₃N₄ a reaction whose path wasn't found could be faster. Its calculated uptake is at least tenfold faster on TiN(100) by all 3 methods."}}, "run_times": {"about": "Measured hours of all the calculations that this pair draws on, most of which other records share. A card is a GPU.", "programs": ["dft", "dft", "PET-MAD-S 1.6.0", "dft-python", "simple-dftd3 1.7"], "r²SCAN+rVV10": {"core_hours": 3727.71}, "rev-vdW-DF2": {"core_hours": 242.71}, "optB88-vdW": {"core_hours": 210.91}, "HSE06-D3(BJ)": {"core_hours": 201.14, "card_hours": 0.05}, "ωB97M-V": {"core_hours": 598.08, "card_hours": 0.1}, "searches, and other runs": {"core_hours": 1130.89, "card_hours": 0.21}}}